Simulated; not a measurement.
{"material": "amorphous In₇₅Sn₂₅ oxide", "family": "amorphous oxide semiconductors", "design": {"base": "In", "second": "Sn", "second_percent": 25, "third": null, "third_percent": 0, "fourth": null, "fourth_percent": 0}, "nominal_atomic_percent": {"In": 28.57, "O": 61.9, "Sn": 9.52}, "method": "One cell of this glass, which learned potentials quenched from the melt and DFT then relaxed. One cell's values scatter about the glass's. Springs kept the hot anions from pairing. So fast a quench leaves more disorder than a real glass has, and the composition may really crystallise or unmix. VASP then calculated the cells in r²SCAN+rVV10 at one k-point, without spin. A cell counts as relaxed if no force is over 0.15 eV/Å. A learned potential proposes how the ions follow a strain or a field, and directions in which it slides are pinned. That can leave one cell's modulus a fifth too high. The moduli are Voigt's averages, an upper bound. Neighbours are counted within 1.32 times the cation's usual distance to its three nearest anions, and their means are over the cations. The mean bond length averages each kind of bond's median. The formation energy is from the elements' crystals and molecules, whose runs had their own cutoff and k-meshes, with no correction. The electrons' responses are plain r²SCAN's. ε∞ is from our DFT code, by perturbation theory on a 3×3×3 mesh, with the cells as VASP had relaxed them. The ions' part of κ is VASP's, with Born charges from a finite field at one k-point. The spectrum is VASP's, of independent electrons on a 3×3×3 mesh, with the empty bands raised by HSE06's shift. Tauc's line is fitted where α is 30,000 to 200,000 per cm, and no gap is given where it ends well below the cells' lowest transitions. The index is at 633 nm, from our DFT code's ε∞, with that spectrum's dispersion.", "check_against_measurements": {"summary": "Against measurements on dense films and bulk glasses of oxides and oxynitrides, this method's mean error, and its root-mean-square error in a change, were: density 1% low and 5% (45 cases); Young's modulus 18% low and 21% (29 cases); index 1% high and 3% (34 cases); dielectric constant κ 3% low and 37% (76 cases); Tauc gap 13% low and 23% (31 cases, and 1 with no value). Over amorphous materials of all sorts, they were 1% high and 2% for 50 bond lengths, and 1% high and 13% for 53 coordination numbers. No formation energy or thermal conductivity was compared. Those cases had ε∞ from VASP's finite field at one k-point, so the index and κ with our DFT code's ε∞ haven't been compared with measurements.", "properties": {"density": {"bar": "met", "least_change_taken_as_resolved": "12%"}, "Young's modulus": {"bar": "missed, with an error in a change of 21% (23% among films), against a bar of 11% and 64% for predicting no change", "least_change_taken_as_resolved": "26%"}, "refractive index": {"bar": "missed, with an error in a change of 4.1% among films, against a bar of 3.5% and 19% for predicting no change", "least_change_taken_as_resolved": "7%"}, "dielectric constant κ": {"bar": "missed, with an error in a change of 37% (45% among films), against a bar of 15% and 90% for predicting no change", "least_change_taken_as_resolved": "57%"}, "mean bond length": {"bar": "missed, with an error in a change of 2.7% among films, against a bar of 2% and 22% for predicting no change", "least_change_taken_as_resolved": "4%"}, "mean coordination number": {"bar": "missed, with an error in a change of 13% (15% among films), against a bar of 10% and 69% for predicting no change", "least_change_taken_as_resolved": "17%"}}}, "atoms_in_the_cell": {"In": 28, "O": 60, "Sn": 9}, "density_g_per_cm3": 6.806, "youngs_modulus_gpa": 102.058, "mean_coordination": 5.703, "mean_bond_length_angstrom": 2.137, "formation_energy_ev_per_atom": -1.773, "static_dielectric_constant": 16.06, "refractive_index": 2.195, "bulk_modulus_gpa": 98.009, "shear_modulus_gpa": 38.471, "electronic_dielectric_constant": 4.483, "hse06_gap_between_levels_at_gamma_ev": 2.043, "failures": [], "structure_from_the_learned_potential": {"cubic_cell_side_angstrom": 10.866, "positions_angstrom": {"In": [[5.352, 8.729, 0.861], [5.239, 2.092, 3.823], [10.106, 0.198, 10.832], [9.187, 4.755, 9.325], [3.342, 7.117, 9.729], [4.56, 4.859, 1.137], [2.337, 9.942, 10.774], [1.278, 9.202, 5.992], [8.67, 1.165, 2.879], [5.849, 10.124, 8.857], [7.618, 5.752, 1.503], [2.191, 7.141, 2.266], [9.071, 0.142, 6.009], [7.742, 9.093, 3.056], [2.871, 4.473, 4.211], [0.293, 2.253, 4.908], [7.496, 6.531, 6.444], [7.239, 2.434, 7.48], [0.092, 9.722, 2.842], [0.008, 4.183, 2.208], [2.473, 1.927, 1.776], [0.969, 5.63, 7.156], [9.774, 8.39, 8.131], [6.723, 6.958, 9.367], [3.786, 9.875, 3.451], [7.994, 4.067, 4.291], [4.088, 4.503, 7.39], [6.247, 9.866, 5.727]], "O": [[6.516, 5.064, 3.246], [1.602, 0.836, 6.232], [10.444, 9.838, 6.924], [10.472, 6.508, 8.716], [0.92, 3.661, 6.344], [9.831, 9.065, 10.105], [6.928, 2.706, 5.39], [3.959, 3.092, 5.502], [3.91, 6.088, 3.045], [10.335, 0.459, 4.195], [6.668, 7.474, 2.193], [7.514, 5.313, 8.159], [1.523, 8.094, 10.176], [1.779, 9.136, 4.0], [7.685, 10.756, 4.473], [8.993, 5.513, 5.425], [5.535, 5.992, 5.792], [9.736, 1.981, 6.715], [8.525, 6.435, 10.626], [3.286, 8.81, 1.661], [4.234, 0.449, 8.141], [0.48, 0.707, 9.251], [4.781, 0.405, 5.27], [6.842, 2.086, 2.381], [4.76, 6.422, 8.26], [9.06, 10.216, 1.843], [1.048, 3.028, 0.787], [0.23, 7.794, 1.811], [0.184, 3.781, 8.954], [9.291, 5.532, 2.74], [5.379, 8.854, 7.237], [0.942, 10.858, 1.274], [0.212, 7.198, 5.996], [7.821, 8.066, 7.75], [6.81, 8.922, 10.223], [5.973, 1.163, 10.189], [4.028, 3.438, 2.58], [3.627, 3.632, 10.489], [2.384, 5.403, 8.717], [3.441, 0.976, 3.256], [5.297, 3.011, 8.103], [10.821, 5.309, 0.275], [1.462, 3.083, 3.429], [6.579, 4.243, 0.47], [7.055, 7.982, 4.836], [7.265, 0.252, 7.321], [1.068, 5.743, 3.514], [5.765, 9.892, 2.571], [2.504, 8.271, 7.327], [2.623, 5.827, 0.617], [2.682, 2.558, 8.094], [9.069, 1.835, 0.813], [4.397, 8.277, 4.709], [8.18, 2.855, 9.32], [9.604, 8.489, 3.987], [4.122, 9.12, 9.961], [2.926, 5.7, 6.036], [5.207, 6.631, 0.079], [9.588, 2.981, 3.533], [3.252, 0.921, 0.091]], "Sn": [[5.623, 6.794, 3.891], [3.518, 1.385, 6.514], [1.656, 4.382, 10.315], [4.17, 1.954, 9.525], [10.589, 7.312, 10.79], [0.611, 2.119, 7.87], [7.229, 2.373, 0.267], [10.228, 6.648, 4.236], [4.122, 7.438, 6.57]]}}, "structure_relaxed_by_dft": {"cubic_cell_side_angstrom": 10.855, "positions_angstrom": {"In": [[5.345, 8.73, 0.858], [5.237, 2.075, 3.824], [10.111, 0.231, 10.837], [9.192, 4.749, 9.308], [3.341, 7.1, 9.728], [4.562, 4.85, 1.154], [2.326, 9.943, 10.743], [1.268, 9.172, 5.981], [8.662, 1.176, 2.89], [5.849, 10.109, 8.85], [7.597, 5.773, 1.479], [2.182, 7.14, 2.264], [9.053, 0.154, 6.011], [7.723, 9.102, 3.054], [2.858, 4.463, 4.209], [0.293, 2.254, 4.908], [7.493, 6.522, 6.428], [7.258, 2.461, 7.468], [0.085, 9.718, 2.839], [10.85, 4.157, 2.192], [2.478, 1.923, 1.775], [0.975, 5.644, 7.135], [9.739, 8.398, 8.14], [6.706, 6.931, 9.348], [3.773, 9.862, 3.45], [7.965, 4.07, 4.26], [4.084, 4.487, 7.387], [6.239, 9.852, 5.726]], "O": [[6.485, 5.066, 3.216], [1.6, 0.832, 6.241], [10.419, 9.814, 6.903], [10.465, 6.508, 8.685], [0.926, 3.668, 6.334], [9.831, 9.078, 10.108], [6.918, 2.709, 5.38], [3.957, 3.085, 5.505], [3.894, 6.085, 3.051], [10.33, 0.454, 4.207], [6.654, 7.484, 2.192], [7.523, 5.272, 8.125], [1.524, 8.075, 10.195], [1.772, 9.104, 3.987], [7.67, 10.766, 4.466], [8.982, 5.512, 5.393], [5.532, 5.977, 5.78], [9.72, 1.988, 6.732], [8.516, 6.438, 10.592], [3.285, 8.804, 1.653], [4.232, 0.447, 8.142], [0.516, 0.685, 9.249], [4.77, 0.394, 5.276], [6.838, 2.106, 2.382], [4.764, 6.402, 8.255], [9.044, 10.225, 1.83], [1.046, 3.009, 0.773], [0.209, 7.787, 1.822], [0.186, 3.755, 8.957], [9.265, 5.52, 2.71], [5.356, 8.842, 7.233], [0.953, 0.004, 1.285], [0.233, 7.188, 5.94], [7.794, 8.053, 7.748], [6.805, 8.898, 10.213], [5.98, 1.154, 10.202], [4.029, 3.428, 2.588], [3.631, 3.623, 10.492], [2.378, 5.396, 8.706], [3.438, 0.969, 3.257], [5.314, 3.009, 8.108], [10.811, 5.302, 0.267], [1.458, 3.067, 3.419], [6.578, 4.242, 0.453], [7.046, 7.978, 4.833], [7.253, 0.257, 7.322], [1.053, 5.718, 3.487], [5.752, 9.9, 2.577], [2.481, 8.236, 7.334], [2.62, 5.81, 0.628], [2.693, 2.564, 8.099], [9.091, 1.881, 0.841], [4.381, 8.266, 4.707], [8.193, 2.838, 9.32], [9.576, 8.483, 3.974], [4.112, 9.107, 9.941], [2.926, 5.694, 6.027], [5.208, 6.617, 0.091], [9.579, 2.986, 3.549], [3.257, 0.921, 0.088]], "Sn": [[5.608, 6.788, 3.885], [3.518, 1.378, 6.514], [1.662, 4.371, 10.304], [4.188, 1.954, 9.522], [10.575, 7.309, 10.781], [0.625, 2.109, 7.868], [7.241, 2.379, 0.27], [10.211, 6.642, 4.195], [4.111, 7.424, 6.567]]}}, "run_times": ["r²SCAN response to a field in our DFT code, 4 runs (97 to 100 atoms): 30 to 36 s each on one H100."]}